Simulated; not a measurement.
{"property": "capture of carriers at a defect's level", "host": "In₀.₅Ga₀.₅As, with In and Ga in alternate (001) planes (the real alloy is mostly random)", "formula": "InGaAs2", "space_group": "P-4m2", "defect": "Ag on a site of Ga", "symbol": "Ag_Ga", "level": "(-1/-2)", "series": ["Capture at the levels of Ag_Ga in In₀.₅Ga₀.₅As, with In and Ga in alternate (001) planes (the real alloy is mostly random)", "Capture at the (-1/-2) level of Ag_Ga in In₀.₅Ga₀.₅As, with In and Ga in alternate (001) planes (the real alloy is mostly random), alone and with a neighbouring defect", "Capture at the (-1/-2) level of defects on a site of Ga in In₀.₅Ga₀.₅As, with In and Ga in alternate (001) planes (the real alloy is mostly random)", "Capture at the (-1/-2) level of Ag on a cation's site, in several hosts"], "method": "Every value is calculated by DFT, and not measured, in our plane-wave PAW DFT code. Each is under its method's name: the screened hybrid HSE06; DD-r²SCAN, which is r²SCAN with a share of 1/ε∞ = 0.086 of unscreened exact exchange; the middle-range hybrid HISS; or plain r²SCAN, whose gap is too narrow. The cell has 216 sites, on r²SCAN's lattice, with one mean-value k-point and smooth cutoffs centred on 330 eV (HSE06 and HISS) and 420 eV (DD-r²SCAN and r²SCAN). The defect's runs and the band edges take large frozen cores for As. Each charge's start came from a search of many sites, shapes and spins in r²SCAN and HSE06. HSE06 relaxed those starts. To find two states that a downhill path joins, one charge's structure is then given the other charge and relaxed. Each method relaxed both states at those spins, and followed each along the line through the minima, with closed shells kept unpolarised. Lower electronic states were searched for at both minima's structures, and not at the other points. The points take a looser SCF tolerance than the default, which moved a test's energy by under 0.2 meV. Where the carrier leaves its orbital on the defect, the difference of the two curves is extended as a straight line. Levels have Kumagai and Oba's correction (Phys. Rev. B 89, 195205), and count from that method's own band edges. The ions beyond the cell are added, as a second vibration that a point charge displaces, to the relaxation energies, Huang–Rhys factors, light, barriers and cross-sections. Cross-sections follow Alkauskas, Yan and Van de Walle (Phys. Rev. B 90, 075202), on each method's anharmonic curves. All take HSE06's electron–phonon coupling with the bands within 26 meV of the edge, uncorrected for the cell's charge, and a point charge's Sommerfeld factor at HSE06's harmonic mean mass. That analysis is by our own code. There is no spin–orbit coupling, dispersion term, vibrational entropy or narrowing of the gap by vibrations.", "lab_check": {"result": "This kind missed most of the marks that were set before it was compared with measurements. Only its levels passed. The figures are HSE06's, mostly for Si, Ge and GaN, and no gate oxide or silicon nitride was checked.", "levels": "Passed in HSE06 and DD-r²SCAN, and missed in the other two. 55 of 57 were found, and missed by 0.13 eV on average (10% of the gap), and by up to 0.67. DD-r²SCAN's missed by 0.13, HISS's by 0.18 and r²SCAN's by 0.28. Differences within a host missed by 0.14 eV, which is 90% of their mean size, though those over 0.2 eV had the right sign in 93% of pairs. The only three in oxides (Ga₂O₃ and ZnO) were all about 0.4 eV too shallow (34 to 71% of their depth). HSE06's gaps of GaN and AlN are 8% too narrow, and the other hybrids' 5 to 16% too wide. Oxides' gaps may be further off.", "relaxation_energies": "Missed. 20 were too large by 0.17 eV on average (53% of the measured mean), as an offset and not a factor, and the other hybrids' were larger still. In GaN about 0.07 eV of that comes from how the measured ones are defined. Changes within a host were good to 28%, and those over 0.1 eV had the right sign in 96% of pairs. Ten phonon energies were 37% too low, largely as they leave out the ions beyond the cell.", "light": "Missed. All 16 energies were too low, by 0.45 eV on average (17%; DD-r²SCAN's missed by 12% and HISS's by 11%) and by up to 1.3 in ZnO, though changes over 0.2 eV within a host all had the right sign. Ten widths in GaN were within 11% on average, but their order was unreliable.", "cross_sections": "Missed badly. 30 of 44 got a value. The 16 that release under three times their relaxation energy were off by a median factor of 10, and by up to 10⁵. The other 14 were off by a median factor of about 6,000, and by up to 10¹⁰ or more, nearly all too low, as were all 7 at attractive centres.", "barriers": "Missed. The cross-sections' own had a value for only 11, which missed by 0.02 eV on average, or as much as their size. Of the 16 classical barriers on the curves, 8 were under 0.1 eV, and the rest were 0.12 to 2.3 eV. So a high barrier or a small cross-section here doesn't show that the real capture is slow."}, "known_error": "A random sample, of 69 levels of 25 defects, was repeated in HSE06 in a cell about twice as large, at one k-point. In gaps over 2 eV the levels moved by 0.3% of the gap on average, the relaxation energies by 1.5% of their mean and the barriers by 5% of theirs. In narrower gaps those were 1.3%, 7% and 27%, the last mostly in a few cases. Cross-sections typically moved under twofold, but at worst by over 10⁵ (in Ge). By the later, fuller set of those repeats, about one in nine distances between the minima, and one in seven Huang–Rhys factors, moved by 10% or more. Searching 26 crossings in all coordinates changed their barriers by about 20% of their mean, and lowered 5 by over 0.1 eV. In a small cell, VASP's HSE06 repeated 172 sums of the two relaxation energies to 0.3% of their mean in the wider gaps, and to 0.5% in the narrower. In one more it ended in another electronic state, and was 55% higher. A barrier that rests on an extended curve is rough. Searching 47 defects again, with three times the random moves, found a state that was over 0.1 eV lower at 5 of their 154 stable charges (3%), all in oxides.", "definitions": "Q is the mass-weighted distance along the straight line from the higher charge's minimum (x = 0) to the lower's (x = 1). A charge's relaxation energy is its energy at the other's structure above its own minimum. Its phonon energy is from the cell's curvature along Q about that minimum, and its Huang–Rhys factor counts the phonons in its relaxation. A barrier on the curves is the least classical energy at which the two states meet, with the carrier at its band's edge. Tunnelling or a crossing off the line can make a real activation energy far lower, and a repulsive centre's field adds to it. Marcus's is (released − λ)²/4λ, for the mean relaxation energy λ, where the two are within twofold. A capture is inverted if it releases more than the final charge's relaxation energy. Light's energies are vertical ones, between the level and that band's edge. They're given where they lie in the gap and both charges keep the carrier on the defect, and don't show that it glows. A width is at half height, for a Gaussian. It takes one vibration along the line for all those in the cell, and so is narrower than they would give wherever soft and stiff ones both take part. A cross-section is for direct capture by many phonons alone, into one final structure, and is the coefficient over √(3kT/m), with the density-of-states mass. It leaves out capture through excited or hydrogen-like states, other vibrations, Auger capture and light, so a real one can be far larger. The carrier is taken to be in its band, though many oxides trap holes by themselves. A host's atom between the sites, with an empty site beside it, has sometimes just swung aside by about 1 Å, with its bonds whole. A small v is a vacancy.", "notes_with_values_in_HSE06_unless_they_name_another_method": ["Some of these results are doubtful; see the notes after them."], "band_gap_eV": {"HSE06": 0.63, "DD-r²SCAN": 0.65, "HISS": 0.95, "r²SCAN": 0.3}, "level_above_valence_band_eV": {"HSE06": 0.48, "DD-r²SCAN": 0.53, "HISS": 0.55, "r²SCAN": 0.4}, "distance_between_the_minima_u½Å": {"HSE06": 2.25, "DD-r²SCAN": 2.17, "HISS": 2.21, "r²SCAN": 2.04}, "longest_move_of_an_atom_Å": {"HSE06": 0.08, "DD-r²SCAN": 0.07, "HISS": 0.08, "r²SCAN": 0.07}, "part_of_each_relaxation_energy_from_ions_beyond_the_cell_eV": 0.02, "states": [{"charge": -1, "net_spin_μB": 1, "structure_in_HSE06": "One Ag lies on a 4-fold site of Ga, with 4 As at 2.56 to 2.57 Å.", "relaxation_energy_eV": {"HSE06": 0.09, "DD-r²SCAN": 0.08, "HISS": 0.1, "r²SCAN": 0.07}, "phonon_energy_meV": {"HSE06": 11, "DD-r²SCAN": 11, "HISS": 12, "r²SCAN": 11}, "Huang_Rhys_factor": {"HSE06": 7.0, "DD-r²SCAN": 6.5, "HISS": 7.4, "r²SCAN": 5.6}}, {"charge": -2, "net_spin_μB": 0, "structure_in_HSE06": "One Ag lies on a 4-fold site of Ga, with 4 As at 2.55 to 2.56 Å.", "relaxation_energy_eV": {"HSE06": 0.09, "DD-r²SCAN": 0.09, "HISS": 0.11, "r²SCAN": 0.08}, "phonon_energy_meV": {"HSE06": 11, "DD-r²SCAN": 11, "HISS": 12, "r²SCAN": 11}, "Huang_Rhys_factor": {"HSE06": 7.3, "DD-r²SCAN": 6.8, "HISS": 7.7, "r²SCAN": 5.9}}], "electron_capture": {"reaction": "Ag_Ga(-1) + e⁻ → Ag_Ga(-2)", "centre": "repulsive", "energy_released_eV": {"HSE06": 0.14, "DD-r²SCAN": 0.12, "HISS": 0.4, "r²SCAN": -0.1}, "barrier_rests_on_an_extended_curve_in": "r²SCAN", "barrier_on_the_curves_eV": {"HSE06": 0.01, "DD-r²SCAN": 0.0, "HISS": 0.19, "r²SCAN": 0.1}, "Marcus's_barrier_eV": {"HSE06": 0.01, "DD-r²SCAN": 0.0, "HISS": 0.21, "r²SCAN": 0.1}, "emitted_light_eV": {"HSE06": 0.05, "HISS": 0.29}, "its_width_at_0_K_eV": {"HISS": 0.1}, "absorbed_light_that_frees_the_carrier_eV": {"HSE06": 0.23, "DD-r²SCAN": 0.2, "HISS": 0.49}, "doubts_on_the_cross_section": "The coupling along the line is very weak, as it is where symmetry forbids it, so other vibrations, or a band just past the edge, may carry the capture.", "direct_multiphonon_cross_section_at_300_K_cm²": {"HSE06": 1.6e-18, "DD-r²SCAN": 1.5e-18, "HISS": 8.9e-21}, "its_range_among_the_hybrids_in_decades": 2.3, "in_HSE06": {"coupling_eV_per_u½Å": 0.0004, "coupling_taken_at": "Ag_Ga(-2)", "Sommerfeld_factor_at_300_K": 0.34, "coefficient_at_300_K_cm³_per_s": 9.6e-11, "cross_section_cm²": {"150 K": 1.5e-18, "450 K": 1.4e-18}, "its_activation_energy_near_300_K_eV": 0.0}}, "hole_capture": {"reaction": "Ag_Ga(-2) + h⁺ → Ag_Ga(-1)", "centre": "attractive", "energy_released_eV": {"HSE06": 0.48, "DD-r²SCAN": 0.53, "HISS": 0.55, "r²SCAN": 0.4}, "barrier_rests_on_an_extended_curve_in": "HSE06, DD-r²SCAN, HISS and r²SCAN", "barrier_on_the_curves_eV": {"HSE06": 0.48, "DD-r²SCAN": 0.65, "HISS": 0.56, "r²SCAN": 0.4}, "Marcus's_barrier_eV": {"HSE06": 0.43, "DD-r²SCAN": 0.58, "HISS": 0.49, "r²SCAN": 0.36}, "emitted_light_eV": {"HSE06": 0.4, "DD-r²SCAN": 0.45, "HISS": 0.45}, "its_width_at_0_K_eV": {"HSE06": 0.08, "DD-r²SCAN": 0.08, "HISS": 0.09}, "absorbed_light_that_frees_the_carrier_eV": {"HSE06": 0.58, "DD-r²SCAN": 0.62, "HISS": 0.66}, "doubts_on_the_cross_section": "In HSE06 the capture releases over three times its relaxation energy, where one vibration gives far too little, and other routes usually take over. With the coupling at Ag_Ga(-2) instead, HSE06 gives 1.5e-19 cm². An attractive centre often captures much faster through its hydrogen-like states.", "direct_multiphonon_cross_section_at_300_K_cm²": {"HSE06": 1.2e-20, "DD-r²SCAN": 2.5e-22, "HISS": 1.2e-21, "r²SCAN": 1.1e-19}, "its_range_among_the_hybrids_in_decades": 1.7, "in_HSE06": {"coupling_eV_per_u½Å": 0.0019, "coupling_taken_at": "Ag_Ga(-1)", "Sommerfeld_factor_at_300_K": 6.9, "coefficient_at_300_K_cm³_per_s": 2e-13, "cross_section_cm²": {"150 K": 8.5e-23, "450 K": 2.4e-19}, "its_activation_energy_near_300_K_eV": 0.2}}, "agreement_between_methods": {"the_level_lies": {"in the gap's upper half": "HSE06, DD-r²SCAN and HISS", "outside the gap": "r²SCAN"}, "the_lower_barrier_on_the_curves_is": {"the electron's": "HSE06, DD-r²SCAN, HISS and r²SCAN"}, "the_electron's_capture_is": {"inverted": "HSE06, DD-r²SCAN and HISS", "not inverted": "r²SCAN"}, "the_hole's_capture_is": {"inverted": "HSE06, DD-r²SCAN, HISS and r²SCAN"}, "range_of_λ_among_the_hybrids_as_percent_of_its_mean": 18}, "atoms_in_HSE06": {"orbital_that_takes_the_carrier": "By Löwdin's projections at x = 0.5 and one k-point, which can make like atoms differ, it has 19% on As4 (mostly p), 11% on As2 (mostly p), 11% on As1 (mostly p) and 10% on Ag1 (mostly d), and 13% on the half of the atoms that is furthest from the defect.", "bonds_and_near_distances_that_change_most_Å_from_-1_to_-2": ["As4–In4 2.601 → 2.567", "As4–In3 2.601 → 2.567", "As1–In1 2.600 → 2.568", "As2–In2 2.600 → 2.568", "In5–As1 2.587 → 2.569", "In6–As2 2.587 → 2.570"], "columns": "atom | place at x = 0, in Å from the defect's middle | move to x = 1, in Å | moments at x = 0 and 1, in μB | Bader charges likewise", "nearest_atoms": ["Ag1 | 0.00 0.00 0.00 | 0.00 0.01 0.01 | 0.14 0.00 | 0.09 0.07", "As1 | 2.19 -0.01 -1.33 | -0.03 0.03 -0.04 | 0.10 0.00 | -0.70 -0.73", "As2 | -2.19 -0.01 -1.33 | 0.04 0.03 -0.04 | 0.10 0.00 | -0.70 -0.73", "As3 | 0.00 2.18 1.35 | 0.00 -0.02 0.04 | 0.05 0.00 | -0.72 -0.72", "As4 | 0.00 -2.19 1.34 | 0.00 0.04 0.04 | 0.18 0.00 | -0.67 -0.73", "In1 | 2.09 2.06 -2.90 | 0.02 -0.01 -0.04 | 0.02 0.00 | 0.83 0.82", "In2 | -2.09 2.06 -2.90 | -0.02 -0.01 -0.04 | 0.02 0.00 | 0.83 0.82", "In3 | 2.06 -2.07 2.92 | -0.03 -0.03 0.03 | 0.02 0.00 | 0.83 0.82", "In4 | -2.06 -2.07 2.92 | 0.03 -0.03 0.03 | 0.02 0.00 | 0.83 0.82", "In5 | 2.11 -2.04 -2.92 | 0.01 0.02 -0.01 | 0.01 0.00 | 0.83 0.82", "In6 | -2.11 -2.04 -2.92 | -0.01 0.02 -0.01 | 0.01 0.00 | 0.83 0.82", "Ga1 | 0.00 -4.22 0.02 | 0.00 0.05 0.05 | 0.01 0.00 | 0.82 0.81"]}, "curves_in_HSE06": {"columns": "x | Q in u½Å | the cell's energy in eV above its own minimum, of Ag_Ga(-1) | of Ag_Ga(-2). Brackets mark a point that the curve leaves out, as one charge's electrons are changing their state there or before it, and a dash one that wasn't obtained.", "points": ["-6.09 | -13.70 | 2.589 | 3.498", "-4.44 | -9.99 | 1.394 | 2.110", "-2.90 | -6.53 | 0.599 | 1.105", "-1.41 | -3.17 | 0.141 | 0.427", "0.00 | 0.00 | 0.000 | 0.075", "0.25 | 0.56 | 0.004 | 0.042", "0.50 | 1.12 | 0.018 | 0.019", "0.75 | 1.69 | 0.039 | 0.005", "1.00 | 2.25 | 0.070 | 0.000", "2.37 | 5.33 | (0.348) | 0.141", "3.83 | 8.61 | – | 0.600", "5.32 | 11.97 | – | 1.397", "6.90 | 15.52 | – | 2.594"]}, "host_crystal": {"primitive_cell_Å": ["4.1530 0.0000 0.0000", "0.0000 4.1530 0.0000", "0.0000 0.0000 5.9224"], "supercell_matrix": [[3, -3, 0], [3, 3, 0], [0, 0, 3]], "nearest_image_Å": 17.6, "means_over_directions_in_HSE06": {"optical_permittivity": 11.64, "static_permittivity": 14.2, "mean_longitudinal_optical_phonon_meV": 32}, "masses_of_one_band_and_valley_in_HSE06": {"electron": {"density_of_states": 0.037, "harmonic_mean": 0.037}, "hole": {"density_of_states": 0.45, "harmonic_mean": 0.088}}}, "notes_on_the_results": {"notes_with_values_in_HSE06_unless_they_name_another_method": ["In r²SCAN the level lies outside the gap, so one of the two charges would give up its carrier to a band.", "In this host bonds that should be equal can come out slightly unequal. "]}, "run_times": ["HSE06 relaxation and search for lower electronic states in our DFT code, 3 runs (216 atoms): 32 to 40 s each on one H100.", "HSE06 in our DFT code: both charges' relaxations, the points of both curves, and the searches for lower electronic states (216 atoms): 311 s on one H100.", "HSE06 relaxation of the perfect supercell, and band edges in the primitive cell, in our DFT code (216 atoms): 15 s on one H200.", "HSE06 electron–phonon couplings with the band edges in our DFT code (216 atoms): 246 s on one H100.", "DD-r²SCAN in our DFT code: both charges' relaxations, the points of both curves, and the searches for lower electronic states (216 atoms): 406 s on one H100.", "DD-r²SCAN relaxation of the perfect supercell, and band edges in the primitive cell, in our DFT code (216 atoms): 36 s on one H100.", "HISS in our DFT code: both charges' relaxations, the points of both curves, and the searches for lower electronic states (216 atoms): 416 s on one H100.", "HISS relaxation of the perfect supercell, and band edges in the primitive cell, in our DFT code (216 atoms): 28 s on one H200.", "r²SCAN in our DFT code: both charges' relaxations, the points of both curves, and the searches for lower electronic states (216 atoms): 2,135 s on 32 vCPUs (AMD EPYC 9755).", "r²SCAN relaxation of the perfect supercell, and band edges in the primitive cell, in our DFT code (216 atoms): 100 s on 32 vCPUs (Intel Xeon)."]}